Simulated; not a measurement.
{"formula": "Ag7Au3Zn", "space_group": "P3m1", "property": "orbital make-up of the electronic states", "method": {"name": "r²SCAN, with Löwdin's projections of the states", "program": "our DFT code", "known_error": "In our tests on 61 crystals, our DFT code and VASP agreed within 0.05 eV on a centre and 1 point on a share nine times in ten, but another choice of orbitals often changes a share by 10 to 60% of itself, and typically moves a centre by 0.1 eV, or by 0.3 for an early metal's d and 0.7 for a metal's p."}, "notes": ["Our DFT code projects the states on free atoms' orbitals, made orthogonal by Löwdin's method, and our own script averages over energy, so counts and shares are approximate.", "A shell's centre is the mean energy of the middle 80% of its filled states, over all its element's atoms, and its marks are the means around their 10% and 90% points. Its count includes its share of the bonds, so a formally empty shell has one too.", "In our tests against measurement (in arXiv:1505.05245 and arXiv:2007.11150), r²SCAN put the d states of Zn and Cd 1.6 to 3.2 eV too high.", "Energies are from the Fermi level, and states are counted down to −12 eV, or −17 for Zn 3d. A shell may have gaps between its marks, so its centre is a mean and needn't be a level. Weight in a distant band can pull a mark far out, and the centre too.", "Densities of states are of both spins, and are converged to about 5%, except beside narrow peaks and in dips. Those at the Fermi level are averaged over about 0.1 eV, so beside a steep edge they take in its tail.", "These states are calculated without spin–orbit coupling, which would split Au 5d."], "caution": "Some of these results are doubtful; see the notes after them.", "structure": {"cell": {"a": 5.724, "c": 6.968}, "sites": [["Ag", "1a", 0, 0, 0], ["Ag", "3d", 0.4998, 0.5002, 0.0054], ["Ag", "3d", 0.8315, 0.1685, 0.3382], ["Au", "3d", 0.1676, 0.8324, 0.6667], ["Zn", "1b", "1/3", "2/3", 0.3522]], "relaxed_in": "r²SCAN", "starting_structure": "a calculated one from the Alexandria database"}, "values": {"filled_shells": {"Ag 4d": {"electrons_per_atom": 9.9, "centre_eV": -4.84, "lower_mark_eV": -6.3, "upper_mark_eV": -3.4}, "Au 5d": {"electrons_per_atom": 9.8, "centre_eV": -4.37, "lower_mark_eV": -6.2, "upper_mark_eV": -2.8}, "Zn 3d": {"electrons_per_atom": 10.0, "centre_eV": -7.71, "lower_mark_eV": -7.8, "upper_mark_eV": -6.9}}, "states_at_the_fermi_level_per_eV_per_atom": 0.21, "mean_states_per_eV_per_atom_in_ranges_from_the_fermi_level": {"−1.5 to 0 eV": 0.24, "−0.3 to 0 eV": 0.24, "0 to 0.3 eV": 0.25, "0 to 1.5 eV": 0.28}, "shares_at_the_fermi_level_percent": {"Ag 4d": 10, "Au 5d": 10, "the rest": 80}, "states_at_the_fermi_level_per_eV_per_atom_of_its_element": {"Ag 4d": 0.033, "Au 5d": 0.075, "Zn 3d": 0.003}}, "ground_state": {"method": "r²SCAN", "program": "our DFT code", "energy_above_hull_meV_per_atom": 87, "magnetic_order": "none"}, "notes_on_the_results": {"notes": ["Within 1.5 eV of the Fermi level the density of states, per eV and atom and averaged over about 0.1 eV, is highest (0.31) at +0.30 eV. Within 1.5 eV of the Fermi level it is lowest (0.18) at −0.80 eV.", "The rest of the states lies in shells that aren't named, such as most elements' outer s, or in no orbital, as between the atoms. At the Fermi level it is so large that the named shells are a poor description. Most metals' empty p shells aren't projected on, so their neighbours' counts and shares take in part of that weight."]}, "run_times": {"this_property": ["Our DFT code, r²SCAN single point with density of states (11 atoms, 245 k-points, 1,690-point k-mesh for the density of states): 79 s on 16 vCPUs (Intel Xeon)."]}}